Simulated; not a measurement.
{"material": "amorphous Hf₀.₅Mg₀.₅O₀.₉₁N₀.₃₉ on 4H-SiC", "family": "amorphous insulators on GaN and silicon carbide", "design": {"channel": "4H-SiC", "host": "Hf", "guest": "Mg", "share": 0.5, "nitrogen": 0.3}, "what": "one periodic stack of amorphous Hf₀.₅Mg₀.₅O₀.₉₁N₀.₃₉ and 4H-SiC(0001), with two interfaces", "formula": "Hf24Mg24C120H24N22O51Si120", "method": "Quenched from the melt with the learned potential PET-MAD, and partly relaxed in r²SCAN with the channel's inner planes held. The barriers use this stack's line-up, HSE06 edges for the channel, and dielectric-dependent PBE0 edges for the vibrating glass. The channel is two mirrored halves, whose backs are capped with hydrogen and face each other across a gap.", "check_against_measurements": {"summary": "Barriers for holes were compared with 18 photoemission values from three groups, mostly of simple oxides on GaN. A change of insulator within one group's values was 0.63 eV off, against 1.03 eV for predicting no change, but among the metal oxides alone it was hardly better than predicting no change. Barriers for electrons failed the same check (1.6 eV off, no better than no change), and oxynitrides, the interface's own dipole and the other properties are unchecked.", "properties": {"barrier for holes": {"bar": "missed, with an error in a change of 0.63 eV, where 0.5 was allowed and predicting no change gives 1.03", "least_change_taken_as_resolved": "0.65 eV"}}, "failed": {"barrier for electrons": "an error in a change of 1.63 eV, against a bar of 0.50 and 1.60 for predicting no change"}}, "known_limit": "Against 12 measured cases on GaN and SiC, ten of this method's conduction edges were within about 0.8 eV, as often high as low. MgO's was about 3 eV too low, and that of an oxide of Al and Ti 1.5 eV too high. So a change in the barrier for electrons between insulators was no better than predicting none.", "caveats": ["By our own rule, a cell is partly crystallised if its cations' strongest Bragg peak is over half a perfect crystal's. Glassy ones have 0.15 to 0.4 of it, and some lie between.", "The hybrid's gaps of these glasses can miss those of real films by about 2 eV either way. Silica's is 9.9 eV against a measured 8.9 (Afanas'ev and Stesmans, 2000), and MgO's barriers on GaN are 2.3 eV for holes and 0.1 for electrons, against a measured 1.2 and 2.8 (Supardan and colleagues, 2019)."], "why_null": "On GaN, this method put the conduction edge about 3 eV too low for MgO, and 1.5 eV too high for an oxide of Al and Ti, so it gives no barrier for electrons for insulators like those.", "against_photoemission": "This very pair wasn't compared. In the check's Al₂Hf₂O₇ on 4H-SiC, the insulator's conduction edge over the channel's valence edge is 0.24 eV below one group's measured value, and the barrier for holes is 1.01 eV above one group's measured value. In the check's HfO₂ on 4H-SiC, the insulator's conduction edge over the channel's valence edge is 0.23 eV above one group's measured value, and the barrier for holes is 0.57 eV above one group's measured value. Nitrogen moves the valence edge, and this design may miss by another amount.", "quench_ps": 13.8, "partly_crystallised": false, "strongest_bragg_peak_of_the_cations": 0.235, "barriers_ev": {"electrons": null, "holes": 1.08}, "r2scan_gap_at_one_k_point_ev": 1.589, "largest_force_left_ev_angstrom": 0.068, "structure_from_learned_potential": {"lattice_angstrom": [[9.228, 5.328, 0.0], [-9.228, 5.328, 0.0], [0.0, 0.0, 44.086]], "sites_fractional": [["Si", 0.9963, 0.5007, 0.6249], ["Si", 0.1677, 0.8342, 0.6207], ["Si", 0.0043, 0.004, 0.622], ["Si", 0.1628, 0.3346, 0.6223], ["Si", 0.3295, 0.665, 0.6224], ["Si", 0.3336, 0.1669, 0.6196], ["Si", 0.4988, 0.5011, 0.6229], ["Si", 0.6665, 0.832, 0.6255], ["Si", 0.5021, 0.9988, 0.6236], ["Si", 0.6657, 0.3346, 0.6216], ["Si", 0.839, 0.6694, 0.6192], ["Si", 0.8338, 0.1671, 0.6235], ["C", 0.1643, 0.6648, 0.6078], ["C", 0.3369, 0.0005, 0.6073], ["C", 0.168, 0.1704, 0.6066], ["C", 0.3324, 0.5008, 0.6078], ["C", 0.4998, 0.8316, 0.6089], ["C", 0.4999, 0.3358, 0.6068], ["C", 0.6676, 0.6675, 0.6082], ["C", 0.8324, 0.9989, 0.6088], ["C", 0.6665, 0.166, 0.608], ["C", 0.8335, 0.5001, 0.6071], ["C", 0.0026, 0.837, 0.606], ["C", 0.9973, 0.3345, 0.608], ["Si", 0.1659, 0.6661, 0.565], ["Si", 0.3339, 0.9994, 0.5645], ["Si", 0.1665, 0.1676, 0.5644], ["Si", 0.333, 0.5, 0.565], ["Si", 0.5004, 0.8332, 0.5656], ["Si", 0.5001, 0.3343, 0.5645], ["Si", 0.6665, 0.6672, 0.5651], ["Si", 0.8326, 0.9994, 0.5656], ["Si", 0.6667, 0.1662, 0.5652], ["Si", 0.8336, 0.4995, 0.5647], ["Si", 0.001, 0.8342, 0.564], ["Si", 0.9992, 0.3336, 0.5653], ["C", 0.1667, 0.5, 0.5503], ["C", 0.3333, 0.8333, 0.5503], ["C", 0.1667, 1.0, 0.5503], ["C", 0.3333, 0.3333, 0.5503], ["C", 0.5, 0.6667, 0.5503], ["C", 0.5, 0.1667, 0.5503], ["C", 0.6667, 0.5, 0.5503], ["C", 0.8333, 0.8333, 0.5503], ["C", 0.6667, 1.0, 0.5503], ["C", 0.8333, 0.3333, 0.5503], ["C", 0.0, 0.6667, 0.5503], ["C", 0.0, 0.1667, 0.5503], ["Si", 0.1667, 0.5, 0.5074], ["Si", 0.3333, 0.8333, 0.5074], ["Si", 0.1667, 1.0, 0.5074], ["Si", 0.3333, 0.3333, 0.5074], ["Si", 0.5, 0.6667, 0.5074], ["Si", 0.5, 0.1667, 0.5074], ["Si", 0.6667, 0.5, 0.5074], ["Si", 0.8333, 0.8333, 0.5074], ["Si", 0.6667, 1.0, 0.5074], ["Si", 0.8333, 0.3333, 0.5074], ["Si", 0.0, 0.6667, 0.5074], ["Si", 0.0, 0.1667, 0.5074], ["C", 0.1667, 0.6667, 0.4931], ["C", 0.3333, 0.0, 0.4931], ["C", 0.1667, 0.1667, 0.4931], ["C", 0.3333, 0.5, 0.4931], ["C", 0.5, 0.8333, 0.4931], ["C", 0.5, 0.3333, 0.4931], ["C", 0.6667, 0.6667, 0.4931], ["C", 0.8333, 0.0, 0.4931], ["C", 0.6667, 0.1667, 0.4931], ["C", 0.8333, 0.5, 0.4931], ["C", 0.0, 0.8333, 0.4931], ["C", 0.0, 0.3333, 0.4931], ["Si", 0.1667, 0.6667, 0.4503], ["Si", 0.3333, 0.0, 0.4503], ["Si", 0.1667, 0.1667, 0.4503], ["Si", 0.3333, 0.5, 0.4503], ["Si", 0.5, 0.8333, 0.4503], ["Si", 0.5, 0.3333, 0.4503], ["Si", 0.6667, 0.6667, 0.4503], ["Si", 0.8333, 0.0, 0.4503], ["Si", 0.6667, 0.1667, 0.4503], ["Si", 0.8333, 0.5, 0.4503], ["Si", 0.0, 0.8333, 0.4503], ["Si", 0.0, 0.3333, 0.4503], ["C", 1.0, 0.5, 0.4361], ["C", 0.1667, 0.8333, 0.4361], ["C", 0.0, 0.0, 0.4361], ["C", 0.1667, 0.3333, 0.4361], ["C", 0.3333, 0.6667, 0.4361], ["C", 0.3333, 0.1667, 0.4361], ["C", 0.5, 0.5, 0.4361], ["C", 0.6667, 0.8333, 0.4361], ["C", 0.5, 1.0, 0.4361], ["C", 0.6667, 0.3333, 0.4361], ["C", 0.8333, 0.6667, 0.4361], ["C", 0.8333, 0.1667, 0.4361], ["Si", 1.0, 0.5, 0.3932], ["Si", 0.1667, 0.8333, 0.3932], ["Si", 0.0, 0.0, 0.3932], ["Si", 0.1667, 0.3333, 0.3932], ["Si", 0.3333, 0.6667, 0.3932], ["Si", 0.3333, 0.1667, 0.3932], ["Si", 0.5, 0.5, 0.3932], ["Si", 0.6667, 0.8333, 0.3932], ["Si", 0.5, 1.0, 0.3932], ["Si", 0.6667, 0.3333, 0.3932], ["Si", 0.8333, 0.6667, 0.3932], ["Si", 0.8333, 0.1667, 0.3932], ["C", 0.1667, 0.6667, 0.3789], ["C", 0.3333, 0.0, 0.3789], ["C", 0.1667, 0.1667, 0.3789], ["C", 0.3333, 0.5, 0.3789], ["C", 0.5, 0.8333, 0.3789], ["C", 0.5, 0.3333, 0.3789], ["C", 0.6667, 0.6667, 0.3789], ["C", 0.8333, 0.0, 0.3789], ["C", 0.6667, 0.1667, 0.3789], ["C", 0.8333, 0.5, 0.3789], ["C", 0.0, 0.8333, 0.3789], ["C", 0.0, 0.3333, 0.3789], ["H", 0.1667, 0.6667, 0.3546], ["H", 0.3333, 0.0, 0.3546], ["H", 0.1667, 0.1667, 0.3546], ["H", 0.3333, 0.5, 0.3546], ["H", 0.5, 0.8333, 0.3546], ["H", 0.5, 0.3333, 0.3546], ["H", 0.6667, 0.6667, 0.3546], ["H", 0.8333, 0.0, 0.3546], ["H", 0.6667, 0.1667, 0.3546], ["H", 0.8333, 0.5, 0.3546], ["H", 0.0, 0.8333, 0.3546], ["H", 0.0, 0.3333, 0.3546], ["Si", 0.0013, 0.5022, 0.9999], ["Si", 0.1672, 0.8346, 0.9986], ["Si", 0.0015, 0.0007, 0.0001], ["Si", 0.1669, 0.3349, 0.9999], ["Si", 0.3332, 0.6683, 0.0003], ["Si", 0.3342, 0.1683, 0.0003], ["Si", 0.5008, 0.503, 0.9998], ["Si", 0.6669, 0.835, 0.9999], ["Si", 0.4995, 0.0013, 0.0004], ["Si", 0.6678, 0.3374, 0.0006], ["Si", 0.8348, 0.67, 0.9987], ["Si", 0.8355, 0.1698, 0.0006], ["C", 0.1667, 0.6683, 0.0141], ["C", 0.3338, 0.0016, 0.0139], ["C", 0.1673, 0.1674, 0.014], ["C", 0.3341, 0.5016, 0.0146], ["C", 0.5009, 0.8357, 0.0143], ["C", 0.5006, 0.3353, 0.014], ["C", 0.6678, 0.6689, 0.014], ["C", 0.8347, 0.0022, 0.0138], ["C", 0.6673, 0.169, 0.0137], ["C", 0.8342, 0.5027, 0.0137], ["C", 0.0008, 0.8348, 0.0139], ["C", 0.0002, 0.3353, 0.0144], ["Si", 0.1665, 0.6669, 0.0569], ["Si", 0.3331, 0.9999, 0.057], ["Si", 0.1668, 0.1666, 0.0571], ["Si", 0.3336, 0.5004, 0.0571], ["Si", 0.5, 0.8335, 0.0571], ["Si", 0.5, 0.3338, 0.0571], ["Si", 0.6669, 0.6672, 0.0569], ["Si", 0.8337, 0.0002, 0.0571], ["Si", 0.6668, 0.1671, 0.0571], ["Si", 0.8336, 0.5008, 0.0569], ["Si", 0.0001, 0.8334, 0.0568], ["Si", 0.0002, 0.3339, 0.0572], ["C", 0.1667, 0.5, 0.0713], ["C", 0.3333, 0.8333, 0.0713], ["C", 0.1667, 1.0, 0.0713], ["C", 0.3333, 0.3333, 0.0713], ["C", 0.5, 0.6667, 0.0713], ["C", 0.5, 0.1667, 0.0713], ["C", 0.6667, 0.5, 0.0713], ["C", 0.8333, 0.8333, 0.0713], ["C", 0.6667, 1.0, 0.0713], ["C", 0.8333, 0.3333, 0.0713], ["C", 0.0, 0.6667, 0.0713], ["C", 0.0, 0.1667, 0.0713], ["Si", 0.1667, 0.5, 0.1142], ["Si", 0.3333, 0.8333, 0.1142], ["Si", 0.1667, 1.0, 0.1142], ["Si", 0.3333, 0.3333, 0.1142], ["Si", 0.5, 0.6667, 0.1142], ["Si", 0.5, 0.1667, 0.1142], ["Si", 0.6667, 0.5, 0.1142], ["Si", 0.8333, 0.8333, 0.1142], ["Si", 0.6667, 1.0, 0.1142], ["Si", 0.8333, 0.3333, 0.1142], ["Si", 0.0, 0.6667, 0.1142], ["Si", 0.0, 0.1667, 0.1142], ["C", 0.1667, 0.6667, 0.1285], ["C", 0.3333, 0.0, 0.1285], ["C", 0.1667, 0.1667, 0.1285], ["C", 0.3333, 0.5, 0.1285], ["C", 0.5, 0.8333, 0.1285], ["C", 0.5, 0.3333, 0.1285], ["C", 0.6667, 0.6667, 0.1285], ["C", 0.8333, 0.0, 0.1285], ["C", 0.6667, 0.1667, 0.1285], ["C", 0.8333, 0.5, 0.1285], ["C", 0.0, 0.8333, 0.1285], ["C", 0.0, 0.3333, 0.1285], ["Si", 0.1667, 0.6667, 0.1714], ["Si", 0.3333, 0.0, 0.1714], ["Si", 0.1667, 0.1667, 0.1714], ["Si", 0.3333, 0.5, 0.1714], ["Si", 0.5, 0.8333, 0.1714], ["Si", 0.5, 0.3333, 0.1714], ["Si", 0.6667, 0.6667, 0.1714], ["Si", 0.8333, 0.0, 0.1714], ["Si", 0.6667, 0.1667, 0.1714], ["Si", 0.8333, 0.5, 0.1714], ["Si", 0.0, 0.8333, 0.1714], ["Si", 0.0, 0.3333, 0.1714], ["C", 1.0, 0.5, 0.1855], ["C", 0.1667, 0.8333, 0.1855], ["C", 0.0, 0.0, 0.1855], ["C", 0.1667, 0.3333, 0.1855], ["C", 0.3333, 0.6667, 0.1855], ["C", 0.3333, 0.1667, 0.1855], ["C", 0.5, 0.5, 0.1855], ["C", 0.6667, 0.8333, 0.1855], ["C", 0.5, 1.0, 0.1855], ["C", 0.6667, 0.3333, 0.1855], ["C", 0.8333, 0.6667, 0.1855], ["C", 0.8333, 0.1667, 0.1855], ["Si", 1.0, 0.5, 0.2285], ["Si", 0.1667, 0.8333, 0.2285], ["Si", 0.0, 0.0, 0.2285], ["Si", 0.1667, 0.3333, 0.2285], ["Si", 0.3333, 0.6667, 0.2285], ["Si", 0.3333, 0.1667, 0.2285], ["Si", 0.5, 0.5, 0.2285], ["Si", 0.6667, 0.8333, 0.2285], ["Si", 0.5, 1.0, 0.2285], ["Si", 0.6667, 0.3333, 0.2285], ["Si", 0.8333, 0.6667, 0.2285], ["Si", 0.8333, 0.1667, 0.2285], ["C", 0.1667, 0.6667, 0.2428], ["C", 0.3333, 0.0, 0.2428], ["C", 0.1667, 0.1667, 0.2428], ["C", 0.3333, 0.5, 0.2428], ["C", 0.5, 0.8333, 0.2428], ["C", 0.5, 0.3333, 0.2428], ["C", 0.6667, 0.6667, 0.2428], ["C", 0.8333, 0.0, 0.2428], ["C", 0.6667, 0.1667, 0.2428], ["C", 0.8333, 0.5, 0.2428], ["C", 0.0, 0.8333, 0.2428], ["C", 0.0, 0.3333, 0.2428], ["H", 0.1667, 0.6667, 0.267], ["H", 0.3333, 0.0, 0.267], ["H", 0.1667, 0.1667, 0.267], ["H", 0.3333, 0.5, 0.267], ["H", 0.5, 0.8333, 0.267], ["H", 0.5, 0.3333, 0.267], ["H", 0.6667, 0.6667, 0.267], ["H", 0.8333, 0.0, 0.267], ["H", 0.6667, 0.1667, 0.267], ["H", 0.8333, 0.5, 0.267], ["H", 0.0, 0.8333, 0.267], ["H", 0.0, 0.3333, 0.267], ["N", 0.0271, 0.012, 0.6597], ["Mg", 0.6861, 0.0462, 0.6905], ["N", 0.5064, 0.1711, 0.9086], ["O", 0.9993, 0.6502, 0.9093], ["O", 0.0068, 0.2079, 0.7975], ["O", 0.3178, 0.5211, 0.7924], ["Mg", 0.2765, 0.8552, 0.7498], ["O", 0.861, 0.6833, 0.6563], ["N", 0.1877, 0.9449, 0.7167], ["O", 0.709, 0.7186, 0.8518], ["O", 0.6534, 0.1713, 0.7968], ["N", 0.5613, 0.9785, 0.8498], ["O", 0.0658, 0.0323, 0.7629], ["Hf", 0.4968, 0.3268, 0.9324], ["Mg", 0.3317, 0.002, 0.934], ["Mg", 0.7619, 0.7446, 0.8069], ["O", 0.9801, 0.8559, 0.8194], ["O", 0.5066, 0.9985, 0.6608], ["Hf", 0.9812, 0.1981, 0.8664], ["O", 0.9748, 0.4868, 0.8005], ["N", 0.5014, 0.6786, 0.9068], ["Mg", 0.165, 0.6663, 0.9366], ["O", 0.1137, 0.126, 0.8541], ["O", 0.6595, 0.3332, 0.6579], ["Hf", 0.1297, 0.4762, 0.6897], ["Mg", 0.9235, 0.8751, 0.8621], ["Hf", 0.6947, 0.6446, 0.6844], ["Mg", 0.1649, 0.1688, 0.9369], ["Mg", 0.5074, 0.1656, 0.6818], ["N", 0.8391, 0.8471, 0.9066], ["O", 0.2843, 0.62, 0.7204], ["Hf", 0.6308, 0.8476, 0.8718], ["Hf", 0.4185, 0.3991, 0.8059], ["O", 0.0017, 0.1813, 0.9107], ["Hf", 0.7141, 0.8601, 0.7426], ["O", 0.5919, 0.291, 0.8473], ["O", 0.4236, 0.7026, 0.8495], ["Mg", 0.9853, 0.1412, 0.6843], ["O", 0.8394, 0.5272, 0.8523], ["Hf", 0.3298, 0.3189, 0.6818], ["N", 0.6521, 0.8154, 0.6647], ["Mg", 0.0877, 0.717, 0.8075], ["O", 0.8409, 0.3441, 0.9087], ["Hf", 0.6392, 0.1654, 0.8749], ["O", 0.1665, 0.5072, 0.9087], ["O", 0.118, 0.4088, 0.8539], ["Mg", 0.1043, 0.4153, 0.8094], ["Hf", 0.9905, 0.5057, 0.8752], ["N", 0.1639, 0.3338, 0.9617], ["Mg", 0.3397, 0.4898, 0.7427], ["O", 0.8766, 0.8133, 0.7087], ["Hf", 0.3308, 0.8534, 0.8586], ["Mg", 0.8051, 0.3804, 0.6902], ["O", 0.9979, 0.4989, 0.9622], ["Hf", 0.6713, 0.6725, 0.9334], ["O", 0.832, 0.0009, 0.8487], ["O", 0.5542, 0.8949, 0.7228], ["O", 0.4055, 0.0705, 0.7614], ["O", 0.8497, 0.0555, 0.7231], ["Hf", 0.4909, 0.8348, 0.9339], ["Mg", 0.4233, 0.0633, 0.8068], ["O", 0.4194, 0.4259, 0.8523], ["O", 0.3128, 0.6561, 0.6599], ["Mg", 0.9952, 0.8341, 0.7456], ["Hf", 0.6383, 0.5043, 0.8594], ["O", 0.3385, 0.1711, 0.9621], ["Hf", 0.4707, 0.7334, 0.6932], ["N", 0.8363, 0.6732, 0.9597], ["O", 0.7461, 0.5173, 0.7114], ["N", 0.9943, 0.5032, 0.6634], ["N", 0.1674, 0.838, 0.9602], ["O", 0.7947, 0.7291, 0.7639], ["Hf", 0.276, 0.1362, 0.7398], ["N", 0.2001, 0.2874, 0.7217], ["O", 0.6659, 0.1963, 0.7099], ["Mg", 0.8383, 0.4987, 0.937], ["O", 0.3288, 0.3269, 0.91], ["Hf", 0.4435, 0.7441, 0.8044], ["O", 0.319, 0.024, 0.8493], ["N", 0.6542, 0.8632, 0.7884], ["N", 0.6693, 0.8418, 0.9605], ["O", 0.9865, 0.387, 0.7254], ["Mg", 0.6161, 0.1851, 0.7513], ["Hf", 0.0484, 0.8647, 0.6806], ["Mg", 0.2916, 0.1521, 0.8769], ["O", 0.445, 0.396, 0.7607], ["O", 0.3413, 0.1661, 0.6566], ["O", 0.8342, 0.1721, 0.9624], ["Hf", 0.0833, 0.0695, 0.8073], ["O", 0.4366, 0.2544, 0.7108], ["Hf", 0.8314, 0.0035, 0.9328], ["O", 0.7462, 0.402, 0.7644], ["Mg", 0.0003, 0.3416, 0.9372], ["Mg", 0.7305, 0.054, 0.8145], ["N", 0.3212, 0.8313, 0.8027], ["Mg", 0.6703, 0.1745, 0.9393], ["Mg", 0.0085, 0.2116, 0.7464], ["O", 0.8375, 0.164, 0.6606], ["O", 0.335, 0.8408, 0.9062], ["N", 0.5687, 0.6468, 0.723], ["Hf", 0.6573, 0.5236, 0.7505], ["O", 0.0716, 0.7175, 0.7622], ["N", 0.503, 0.5024, 0.9605], ["Mg", 0.9605, 0.5094, 0.7547], ["O", 0.1306, 0.6823, 0.8519], ["O", 0.2988, 0.1832, 0.8025], ["Hf", 0.323, 0.4968, 0.9379], ["O", 0.1697, 0.0129, 0.9105], ["Mg", 0.3175, 0.5196, 0.8726], ["Hf", 0.0123, 0.8287, 0.9318], ["O", 0.001, 0.0019, 0.9617], ["N", 0.6737, 0.0112, 0.9072], ["O", 0.5024, 0.0065, 0.9622], ["N", 0.6388, 0.5032, 0.8082], ["N", 0.4961, 0.5022, 0.6623], ["O", 0.6671, 0.3373, 0.9621], ["N", 0.1584, 0.3349, 0.6613], ["Hf", 0.7563, 0.3801, 0.8115], ["O", 0.6595, 0.4987, 0.9072], ["O", 0.8393, 0.2697, 0.8504], ["N", 0.3369, 0.6728, 0.9614]]}, "structure_after_r2scan": {"lattice_angstrom": [[9.228, 5.328, 0.0], [-9.228, 5.328, 0.0], [0.0, 0.0, 44.086]], "sites_fractional": [["Si", 0.9959, 0.5013, 0.6237], ["Si", 0.169, 0.833, 0.6126], ["Si", 0.0053, 0.0066, 0.6231], ["Si", 0.1629, 0.3356, 0.6225], ["Si", 0.333, 0.6664, 0.622], ["Si", 0.334, 0.1676, 0.6193], ["Si", 0.4966, 0.4975, 0.6228], ["Si", 0.6664, 0.83, 0.6259], ["Si", 0.5044, 0.9979, 0.6234], ["Si", 0.6666, 0.3344, 0.6215], ["Si", 0.8358, 0.6659, 0.6195], ["Si", 0.8344, 0.1666, 0.6236], ["C", 0.1664, 0.6648, 0.6072], ["C", 0.3371, 0.0001, 0.6073], ["C", 0.168, 0.1702, 0.6069], ["C", 0.3322, 0.5009, 0.6078], ["C", 0.5011, 0.8317, 0.6087], ["C", 0.5001, 0.3341, 0.6066], ["C", 0.6667, 0.6657, 0.6085], ["C", 0.8331, 0.9982, 0.6093], ["C", 0.6673, 0.1659, 0.6082], ["C", 0.8332, 0.5001, 0.6067], ["C", 0.0024, 0.8363, 0.6069], ["C", 0.9973, 0.3345, 0.608], ["Si", 0.1665, 0.6652, 0.5637], ["Si", 0.335, 0.0004, 0.5635], ["Si", 0.1663, 0.1682, 0.5646], ["Si", 0.3334, 0.5, 0.565], ["Si", 0.5013, 0.8332, 0.5655], ["Si", 0.5002, 0.3344, 0.5644], ["Si", 0.6657, 0.666, 0.5652], ["Si", 0.8329, 0.9997, 0.5658], ["Si", 0.6673, 0.1662, 0.5653], ["Si", 0.8327, 0.4988, 0.5645], ["Si", 1.0, 0.8342, 0.5634], ["Si", 0.9987, 0.3331, 0.5653], ["C", 0.1667, 0.5, 0.5503], ["C", 0.3333, 0.8333, 0.5503], ["C", 0.1667, 1.0, 0.5503], ["C", 0.3333, 0.3333, 0.5503], ["C", 0.5, 0.6667, 0.5503], ["C", 0.5, 0.1667, 0.5503], ["C", 0.6667, 0.5, 0.5503], ["C", 0.8333, 0.8333, 0.5503], ["C", 0.6667, 1.0, 0.5503], ["C", 0.8333, 0.3333, 0.5503], ["C", 0.0, 0.6667, 0.5503], ["C", 0.0, 0.1667, 0.5503], ["Si", 0.1667, 0.5, 0.5074], ["Si", 0.3333, 0.8333, 0.5074], ["Si", 0.1667, 1.0, 0.5074], ["Si", 0.3333, 0.3333, 0.5074], ["Si", 0.5, 0.6667, 0.5074], ["Si", 0.5, 0.1667, 0.5074], ["Si", 0.6667, 0.5, 0.5074], ["Si", 0.8333, 0.8333, 0.5074], ["Si", 0.6667, 1.0, 0.5074], ["Si", 0.8333, 0.3333, 0.5074], ["Si", 0.0, 0.6667, 0.5074], ["Si", 0.0, 0.1667, 0.5074], ["C", 0.1667, 0.6667, 0.4931], ["C", 0.3333, 0.0, 0.4931], ["C", 0.1667, 0.1667, 0.4931], ["C", 0.3333, 0.5, 0.4931], ["C", 0.5, 0.8333, 0.4931], ["C", 0.5, 0.3333, 0.4931], ["C", 0.6667, 0.6667, 0.4931], ["C", 0.8333, 0.0, 0.4931], ["C", 0.6667, 0.1667, 0.4931], ["C", 0.8333, 0.5, 0.4931], ["C", 0.0, 0.8333, 0.4931], ["C", 0.0, 0.3333, 0.4931], ["Si", 0.1667, 0.6667, 0.4503], ["Si", 0.3333, 0.0, 0.4503], ["Si", 0.1667, 0.1667, 0.4503], ["Si", 0.3333, 0.5, 0.4503], ["Si", 0.5, 0.8333, 0.4503], ["Si", 0.5, 0.3333, 0.4503], ["Si", 0.6667, 0.6667, 0.4503], ["Si", 0.8333, 0.0, 0.4503], ["Si", 0.6667, 0.1667, 0.4503], ["Si", 0.8333, 0.5, 0.4503], ["Si", 0.0, 0.8333, 0.4503], ["Si", 0.0, 0.3333, 0.4503], ["C", 1.0, 0.5, 0.4361], ["C", 0.1667, 0.8333, 0.4361], ["C", 0.0, 0.0, 0.4361], ["C", 0.1667, 0.3333, 0.4361], ["C", 0.3333, 0.6667, 0.4361], ["C", 0.3333, 0.1667, 0.4361], ["C", 0.5, 0.5, 0.4361], ["C", 0.6667, 0.8333, 0.4361], ["C", 0.5, 1.0, 0.4361], ["C", 0.6667, 0.3333, 0.4361], ["C", 0.8333, 0.6667, 0.4361], ["C", 0.8333, 0.1667, 0.4361], ["Si", 1.0, 0.5, 0.3932], ["Si", 0.1667, 0.8333, 0.3932], ["Si", 0.0, 0.0, 0.3932], ["Si", 0.1667, 0.3333, 0.3932], ["Si", 0.3333, 0.6667, 0.3932], ["Si", 0.3333, 0.1667, 0.3932], ["Si", 0.5, 0.5, 0.3932], ["Si", 0.6667, 0.8333, 0.3932], ["Si", 0.5, 1.0, 0.3932], ["Si", 0.6667, 0.3333, 0.3932], ["Si", 0.8333, 0.6667, 0.3932], ["Si", 0.8333, 0.1667, 0.3932], ["C", 0.1667, 0.6667, 0.3789], ["C", 0.3333, 0.0, 0.3789], ["C", 0.1667, 0.1667, 0.3789], ["C", 0.3333, 0.5, 0.3789], ["C", 0.5, 0.8333, 0.3789], ["C", 0.5, 0.3333, 0.3789], ["C", 0.6667, 0.6667, 0.3789], ["C", 0.8333, 0.0, 0.3789], ["C", 0.6667, 0.1667, 0.3789], ["C", 0.8333, 0.5, 0.3789], ["C", 0.0, 0.8333, 0.3789], ["C", 0.0, 0.3333, 0.3789], ["H", 0.1667, 0.6667, 0.3546], ["H", 0.3333, 0.0, 0.3546], ["H", 0.1667, 0.1667, 0.3546], ["H", 0.3333, 0.5, 0.3546], ["H", 0.5, 0.8333, 0.3546], ["H", 0.5, 0.3333, 0.3546], ["H", 0.6667, 0.6667, 0.3546], ["H", 0.8333, 0.0, 0.3546], ["H", 0.6667, 0.1667, 0.3546], ["H", 0.8333, 0.5, 0.3546], ["H", 0.0, 0.8333, 0.3546], ["H", 0.0, 0.3333, 0.3546], ["Si", 0.9989, 0.4991, 1.0], ["Si", 0.1651, 0.8318, 0.9986], ["Si", 0.9999, 0.9984, 0.0002], ["Si", 0.1643, 0.3316, 0.9999], ["Si", 0.3312, 0.6658, 0.0003], ["Si", 0.3325, 0.1655, 0.0004], ["Si", 0.4992, 0.4998, 0.9997], ["Si", 0.6654, 0.8326, 0.9996], ["Si", 0.4977, 0.999, 0.0006], ["Si", 0.6659, 0.3343, 0.0006], ["Si", 0.8332, 0.6671, 0.9987], ["Si", 0.8339, 0.1672, 0.0007], ["C", 0.1647, 0.6656, 0.0142], ["C", 0.3322, 0.9993, 0.014], ["C", 0.166, 0.165, 0.0141], ["C", 0.3325, 0.4991, 0.0144], ["C", 0.4995, 0.8337, 0.0142], ["C", 0.4991, 0.3326, 0.0141], ["C", 0.6663, 0.6666, 0.0139], ["C", 0.8335, 0.0, 0.0138], ["C", 0.6659, 0.1666, 0.0137], ["C", 0.8324, 0.4999, 0.0138], ["C", 0.9992, 0.8327, 0.014], ["C", 0.9984, 0.3329, 0.0145], ["Si", 0.1661, 0.6664, 0.0569], ["Si", 0.3327, 0.9995, 0.057], ["Si", 0.1666, 0.1661, 0.057], ["Si", 0.3333, 0.4999, 0.057], ["Si", 0.4998, 0.8331, 0.0571], ["Si", 0.4998, 0.3333, 0.0571], ["Si", 0.6666, 0.6667, 0.0568], ["Si", 0.8334, 0.9998, 0.057], ["Si", 0.6665, 0.1667, 0.0571], ["Si", 0.8332, 0.5003, 0.0569], ["Si", 0.9997, 0.833, 0.0568], ["Si", 0.9999, 0.3335, 0.0572], ["C", 0.1667, 0.5, 0.0713], ["C", 0.3333, 0.8333, 0.0713], ["C", 0.1667, 1.0, 0.0713], ["C", 0.3333, 0.3333, 0.0713], ["C", 0.5, 0.6667, 0.0713], ["C", 0.5, 0.1667, 0.0713], ["C", 0.6667, 0.5, 0.0713], ["C", 0.8333, 0.8333, 0.0713], ["C", 0.6667, 1.0, 0.0713], ["C", 0.8333, 0.3333, 0.0713], ["C", 0.0, 0.6667, 0.0713], ["C", 0.0, 0.1667, 0.0713], ["Si", 0.1667, 0.5, 0.1142], ["Si", 0.3333, 0.8333, 0.1142], ["Si", 0.1667, 1.0, 0.1142], ["Si", 0.3333, 0.3333, 0.1142], ["Si", 0.5, 0.6667, 0.1142], ["Si", 0.5, 0.1667, 0.1142], ["Si", 0.6667, 0.5, 0.1142], ["Si", 0.8333, 0.8333, 0.1142], ["Si", 0.6667, 1.0, 0.1142], ["Si", 0.8333, 0.3333, 0.1142], ["Si", 0.0, 0.6667, 0.1142], ["Si", 0.0, 0.1667, 0.1142], ["C", 0.1667, 0.6667, 0.1285], ["C", 0.3333, 0.0, 0.1285], ["C", 0.1667, 0.1667, 0.1285], ["C", 0.3333, 0.5, 0.1285], ["C", 0.5, 0.8333, 0.1285], ["C", 0.5, 0.3333, 0.1285], ["C", 0.6667, 0.6667, 0.1285], ["C", 0.8333, 0.0, 0.1285], ["C", 0.6667, 0.1667, 0.1285], ["C", 0.8333, 0.5, 0.1285], ["C", 0.0, 0.8333, 0.1285], ["C", 0.0, 0.3333, 0.1285], ["Si", 0.1667, 0.6667, 0.1714], ["Si", 0.3333, 0.0, 0.1714], ["Si", 0.1667, 0.1667, 0.1714], ["Si", 0.3333, 0.5, 0.1714], ["Si", 0.5, 0.8333, 0.1714], ["Si", 0.5, 0.3333, 0.1714], ["Si", 0.6667, 0.6667, 0.1714], ["Si", 0.8333, 0.0, 0.1714], ["Si", 0.6667, 0.1667, 0.1714], ["Si", 0.8333, 0.5, 0.1714], ["Si", 0.0, 0.8333, 0.1714], ["Si", 0.0, 0.3333, 0.1714], ["C", 1.0, 0.5, 0.1855], ["C", 0.1667, 0.8333, 0.1855], ["C", 0.0, 0.0, 0.1855], ["C", 0.1667, 0.3333, 0.1855], ["C", 0.3333, 0.6667, 0.1855], ["C", 0.3333, 0.1667, 0.1855], ["C", 0.5, 0.5, 0.1855], ["C", 0.6667, 0.8333, 0.1855], ["C", 0.5, 1.0, 0.1855], ["C", 0.6667, 0.3333, 0.1855], ["C", 0.8333, 0.6667, 0.1855], ["C", 0.8333, 0.1667, 0.1855], ["Si", 1.0, 0.5, 0.2285], ["Si", 0.1667, 0.8333, 0.2285], ["Si", 0.0, 0.0, 0.2285], ["Si", 0.1667, 0.3333, 0.2285], ["Si", 0.3333, 0.6667, 0.2285], ["Si", 0.3333, 0.1667, 0.2285], ["Si", 0.5, 0.5, 0.2285], ["Si", 0.6667, 0.8333, 0.2285], ["Si", 0.5, 1.0, 0.2285], ["Si", 0.6667, 0.3333, 0.2285], ["Si", 0.8333, 0.6667, 0.2285], ["Si", 0.8333, 0.1667, 0.2285], ["C", 0.1667, 0.6667, 0.2428], ["C", 0.3333, 0.0, 0.2428], ["C", 0.1667, 0.1667, 0.2428], ["C", 0.3333, 0.5, 0.2428], ["C", 0.5, 0.8333, 0.2428], ["C", 0.5, 0.3333, 0.2428], ["C", 0.6667, 0.6667, 0.2428], ["C", 0.8333, 0.0, 0.2428], ["C", 0.6667, 0.1667, 0.2428], ["C", 0.8333, 0.5, 0.2428], ["C", 0.0, 0.8333, 0.2428], ["C", 0.0, 0.3333, 0.2428], ["H", 0.1667, 0.6667, 0.267], ["H", 0.3333, 0.0, 0.267], ["H", 0.1667, 0.1667, 0.267], ["H", 0.3333, 0.5, 0.267], ["H", 0.5, 0.8333, 0.267], ["H", 0.5, 0.3333, 0.267], ["H", 0.6667, 0.6667, 0.267], ["H", 0.8333, 0.0, 0.267], ["H", 0.6667, 0.1667, 0.267], ["H", 0.8333, 0.5, 0.267], ["H", 0.0, 0.8333, 0.267], ["H", 0.0, 0.3333, 0.267], ["N", 0.029, 0.0131, 0.6611], ["Mg", 0.6869, 0.0409, 0.6902], ["N", 0.4994, 0.1643, 0.9077], ["O", 0.9962, 0.6447, 0.9088], ["O", 0.0246, 0.1957, 0.7995], ["O", 0.3194, 0.5085, 0.7927], ["Mg", 0.277, 0.8382, 0.7499], ["O", 0.8577, 0.6839, 0.6566], ["N", 0.1815, 0.9298, 0.7163], ["O", 0.7069, 0.7053, 0.8521], ["O", 0.6568, 0.1581, 0.7965], ["N", 0.5602, 0.9682, 0.8505], ["O", 0.0721, 0.019, 0.7644], ["Hf", 0.4928, 0.3203, 0.9323], ["Mg", 0.3283, 0.9966, 0.9345], ["Mg", 0.7618, 0.7332, 0.8072], ["O", 0.981, 0.8417, 0.8203], ["O", 0.506, 0.9969, 0.6604], ["Hf", 0.9847, 0.1874, 0.8657], ["O", 0.9774, 0.4704, 0.8], ["N", 0.4963, 0.672, 0.9073], ["Mg", 0.16, 0.6599, 0.9369], ["O", 0.1207, 0.1182, 0.8548], ["O", 0.6646, 0.338, 0.6579], ["Hf", 0.1314, 0.4858, 0.6876], ["Mg", 0.9189, 0.86, 0.8626], ["Hf", 0.6825, 0.6257, 0.6843], ["Mg", 0.1619, 0.1639, 0.9367], ["Mg", 0.5134, 0.1676, 0.681], ["N", 0.8341, 0.84, 0.907], ["O", 0.2848, 0.6155, 0.7207], ["Hf", 0.63, 0.8363, 0.8726], ["Hf", 0.4215, 0.3867, 0.8055], ["O", 0.9994, 0.1758, 0.9102], ["Hf", 0.7148, 0.8504, 0.7427], ["O", 0.594, 0.2788, 0.8467], ["O", 0.4215, 0.6913, 0.8498], ["Mg", 0.9891, 0.1493, 0.6864], ["O", 0.8411, 0.5155, 0.8516], ["Hf", 0.3221, 0.3076, 0.6821], ["N", 0.6507, 0.8104, 0.665], ["Mg", 0.0899, 0.7014, 0.8074], ["O", 0.8342, 0.3354, 0.9091], ["Hf", 0.6419, 0.1568, 0.8756], ["O", 0.1587, 0.5005, 0.9093], ["O", 0.1223, 0.3991, 0.8545], ["Mg", 0.1101, 0.4038, 0.8099], ["Hf", 0.9932, 0.4957, 0.8755], ["N", 0.1585, 0.327, 0.9617], ["Mg", 0.3376, 0.4793, 0.7425], ["O", 0.8694, 0.8118, 0.7104], ["Hf", 0.3293, 0.8418, 0.8594], ["Mg", 0.8113, 0.3787, 0.6907], ["O", 0.9936, 0.4938, 0.9624], ["Hf", 0.6673, 0.6655, 0.9341], ["O", 0.8327, 0.9896, 0.8491], ["O", 0.5586, 0.8917, 0.7229], ["O", 0.4098, 0.0563, 0.7601], ["O", 0.8519, 0.0517, 0.7253], ["Hf", 0.4871, 0.8302, 0.9344], ["Mg", 0.4263, 0.0485, 0.806], ["O", 0.4237, 0.4152, 0.8517], ["O", 0.3152, 0.6606, 0.6595], ["Mg", 0.9949, 0.8214, 0.7469], ["Hf", 0.641, 0.4917, 0.8593], ["O", 0.3356, 0.1667, 0.9622], ["Hf", 0.4711, 0.7309, 0.6935], ["N", 0.8338, 0.6676, 0.9597], ["O", 0.7479, 0.5144, 0.7117], ["N", 0.9988, 0.5184, 0.6618], ["N", 0.1639, 0.8329, 0.9602], ["O", 0.7958, 0.7195, 0.7643], ["Hf", 0.2807, 0.1221, 0.7396], ["N", 0.1959, 0.2718, 0.7226], ["O", 0.6664, 0.1916, 0.7091], ["Mg", 0.8344, 0.493, 0.9368], ["O", 0.3264, 0.3258, 0.9101], ["Hf", 0.4413, 0.7293, 0.8048], ["O", 0.3078, 0.0046, 0.8481], ["N", 0.6518, 0.847, 0.7886], ["N", 0.6666, 0.8374, 0.9603], ["O", 0.9798, 0.3964, 0.7199], ["Mg", 0.6216, 0.1704, 0.7508], ["Hf", 0.0291, 0.8553, 0.6826], ["Mg", 0.2966, 0.1391, 0.8773], ["O", 0.446, 0.3878, 0.7602], ["O", 0.3424, 0.1626, 0.6562], ["O", 0.8315, 0.1676, 0.9625], ["Hf", 0.0982, 0.0549, 0.8095], ["O", 0.4337, 0.2455, 0.7103], ["Hf", 0.8304, 0.9995, 0.9329], ["O", 0.7476, 0.3896, 0.764], ["Mg", 0.9952, 0.3353, 0.9374], ["Mg", 0.7243, 0.035, 0.8153], ["N", 0.3211, 0.8174, 0.8014], ["Mg", 0.6677, 0.1695, 0.9396], ["Mg", 0.019, 0.173, 0.7509], ["O", 0.8387, 0.1634, 0.6608], ["O", 0.3314, 0.835, 0.9064], ["N", 0.5668, 0.638, 0.7228], ["Hf", 0.6591, 0.5133, 0.7516], ["O", 0.0709, 0.7042, 0.7623], ["N", 0.4989, 0.4963, 0.9604], ["Mg", 0.9611, 0.4979, 0.7542], ["O", 0.132, 0.6688, 0.8515], ["O", 0.3115, 0.171, 0.8018], ["Hf", 0.3171, 0.4906, 0.9384], ["O", 0.1671, 0.0072, 0.9108], ["Mg", 0.323, 0.5062, 0.873], ["Hf", 0.0096, 0.8225, 0.9318], ["O", 0.9991, 0.9982, 0.9618], ["N", 0.6697, 0.0042, 0.9078], ["O", 0.4993, 0.0029, 0.9624], ["N", 0.6415, 0.4917, 0.8073], ["N", 0.4886, 0.4917, 0.6623], ["O", 0.663, 0.3319, 0.9621], ["N", 0.158, 0.3367, 0.6617], ["Hf", 0.7591, 0.3669, 0.8111], ["O", 0.6567, 0.4924, 0.9072], ["O", 0.8424, 0.2598, 0.8508], ["N", 0.3326, 0.6681, 0.9614]]}, "definitions": "The barrier for holes is the channel's valence edge less the insulator's, and that for electrons is the insulator's conduction edge less the channel's. By our own rule, the glass's valence edge passes over one filled level for every 20 anions, which in oxides usually puts it 0.2 to 0.7 eV under the highest, and with nitrogen can put it further. Its conduction edge passes over up to as many empty levels that are spread over fewer than ten atoms.", "run_times": ["r²SCAN and HSE06 on the channel's crystal (8 atoms): 8 s on 16 vCPUs (Intel Xeon).", "melt, quench and vibrations of the glass with PET-MAD, 6 runs (115 atoms): 2,309 to 3,335 s each on 4 vCPUs (AMD EPYC).", "r²SCAN relaxation of the glass in the DFT code, 6 runs (115 atoms): 183 to 632 s each on 16 vCPUs (AMD EPYC, Intel Xeon).", "levels of the glass in the DFT code, once with HSE06 and twice with dielectric-dependent PBE0, 6 runs (115 atoms): 439 to 1,338 s each on 16 vCPUs (AMD EPYC, Intel Xeon).", "melt and quench of the insulator on the channel with PET-MAD, 10 runs (289 atoms): 1,549 to 2,110 s each on 16 vCPUs (AMD EPYC).", "r²SCAN relaxation of the stack in the DFT code, 10 runs (385 atoms): 324 to 652 s each on 16 vCPUs (Intel Xeon)."]}